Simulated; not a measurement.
{"formula": "B2O3", "space_group": "P3_121", "property": "Seebeck coefficient against doping and temperature", "of": {"carriers": "electrons"}, "method": {"name": "Boltzmann equation at a constant relaxation time, on HSE06's bands with spin–orbit coupling, as our own script fitted them to its levels and r²SCAN's", "program": "The DFT code and BoltzTraP2 26.3.1", "known_error": "In our only tests with gaps over 1 eV in r²SCAN, on three oxides and TiCoSb, whose gaps reach 2.2 eV, it fell short of all 14 measured coefficients, typically by a third. Our checks add no k-points between the lines that a note describes, so a value can occasionally be off by several times what they show, above all where many bands cross near an edge, as in a supercell."}, "notes": ["Each mass is that of one parabolic band with as many electrons and the same conductivity or Seebeck coefficient.", "The values without an axis are for grains of all orientations side by side.", "While one sign of carrier conducts, the coefficient depends on how the relaxation time changes with energy, and not on its length. The second set of values has scattering in proportion to the density of states, which in doped crystals missed measurements by more, nearly always falling short, and sometimes had the wrong sign.", "Doping only moves the Fermi level in the static crystal's bands, which is crude at 10²¹ per cm³. Phonon drag and polarons are left out, and whether the crystal can be so doped or so heated isn't calculated.", "The remaining notes are on the crystal's structure and ground state.", "The gap in r²SCAN is typically 20 to 30% too narrow, by our tests."], "caution": "Some of these results are doubtful; see the notes after them.", "values": {"net_doping_per_cm3": [1e+18, 1e+19, 1e+20, 1e+21], "seebeck_coefficient_microvolt_per_K": {"300 K": [-640, -442, -250, -93], "600 K": [-732, -534, -337, -154], "900 K": [-782, -583, -386, -195]}, "seebeck_coefficient_with_scattering_by_density_of_states_microvolt_per_K": {"300 K": [-582, -385, -195, -66], "600 K": [-682, -484, -290, -120], "900 K": [-738, -540, -343, -159]}, "seebeck_coefficient_by_axis_microvolt_per_K": {"a": {"300 K": [-646, -448, -256, -97], "600 K": [-739, -540, -344, -158], "900 K": [-787, -589, -391, -199]}, "c": {"300 K": [-621, -423, -230, -75], "600 K": [-709, -511, -315, -136], "900 K": [-759, -561, -364, -176]}}, "conductivity_over_relaxation_time_1e18_per_ohm_m_s": {"300 K": [0.013, 0.13, 1.3, 11], "600 K": [0.011, 0.11, 1.1, 10], "900 K": [0.01, 0.1, 1.0, 9.8]}, "conductivity_over_relaxation_time_by_axis_1e18_per_ohm_m_s": {"a": {"300 K": [0.014, 0.14, 1.4, 13], "600 K": [0.013, 0.13, 1.3, 13], "900 K": [0.012, 0.12, 1.2, 12]}, "c": {"300 K": [0.01, 0.099, 0.95, 6.6], "600 K": [0.0073, 0.073, 0.72, 6.0], "900 K": [0.0061, 0.06, 0.6, 5.3]}}, "fermi_level_above_the_conduction_band_bottom_eV": {"300 K": [-0.13, -0.07, 0.0, 0.1], "600 K": [-0.31, -0.2, -0.07, 0.08], "900 K": [-0.52, -0.34, -0.16, 0.04]}, "conductivity_mass_in_electron_masses": {"300 K": [2.2, 2.2, 2.2, 2.6], "600 K": [2.5, 2.5, 2.5, 2.7], "900 K": [2.7, 2.7, 2.7, 2.9]}, "seebeck_mass_in_electron_masses": {"300 K": [3.1, 3.1, 3.1, 3.3], "600 K": [3.2, 3.2, 3.2, 3.2], "900 K": [3.1, 3.1, 3.1, 3.1]}, "highest_power_factor_over_relaxation_time_1e10_W_per_m_K2_s": {"300 K": 10, "600 K": 25, "900 K": 37}, "doping_at_that_power_factor_per_cm3": {"300 K": 4e+20, "600 K": 1e+21, "900 K": 1e+21}, "seebeck_coefficient_at_that_power_factor_microvolt_per_K": {"300 K": -140, "600 K": -154, "900 K": -195}, "gap_of_these_bands_eV": 8.45}, "structure": {"cell": {"a": 4.346, "c": 8.398}, "sites": [["B", "6c", 0.1682, 0.3977, 0.8914], ["O", "3a", 0.8398, 0, "1/3"], ["O", "6c", 0.1431, 0.5454, 0.462]], "relaxed_in": "r²SCAN", "starting_structure": "a measured one from the Crystallography Open Database"}, "ground_state": {"method": "r²SCAN", "program": "dft", "energy_above_hull_meV_per_atom": 0, "magnetic_order": "none"}, "notes_on_the_results": {"notes": ["The bands are r²SCAN's, corrected by a fit to HSE06's own levels at 42 k-points. Near the edges the fit misses a point that is left out of it by about 6 meV, on average.", "The bands have a gap of 8.45 eV, against a gap of 7.34 eV in r²SCAN with spin–orbit coupling.", "Within 0.3 eV of their bottom, the conduction bands have minima at A (one valley, shared by 2 bands). Valleys with a barrier of under 15 meV between them count as one. Where two bands cross, the interpolation can make the crossing look like a valley.", "The sums count the calculated bands' states within 1.2 eV of the band edges, with BoltzTraP2's limit on the Fermi function's argument (fd._FD_XMAX) set to 60. For the second set, our script finds the mean squared velocity at each energy in bins of 0.005 meV, on up to eight randomly shifted k-meshes.", "BoltzTraP2 interpolated the bands from 201 k-points that symmetry leaves distinct, and misses further points near the edges by about 3 meV. The crystal's lattice planes lie up to 8.4 Å apart, so each k-point near a band edge was put on a line of 20 across the zone, at right angles to those planes. As a check, the sums were repeated with lines of half as many, and with a Fourier series that is smoother from one line to the next, each time with other random shifts. That changes the given tables of Seebeck coefficients and conductivities by 3% or less, with a coefficient's size taken as at least 86 μV/K and at most 500.", "The highest power factor is sought among the dopings of 10¹⁷ to 10²¹ per cm³ that give the coefficient the carriers' own sign, and leave the Fermi level within 0.5 eV of the gap. At 600 and 900 K it is still rising at one of those limits."]}, "run_times": {"this_property": ["r²SCAN+SOC single point with band energies, 5 runs (15 atoms, 81 k-points): from 8 s (bands at 12 k-points) to 38 s (bands at 150 k-points) on 16 vCPUs, summing to 83 s.", "Gaussian-process model of a hybrid's correction to the bands, 3 runs: 1 to 2 s each on 4 vCPUs, summing to 5 s.", "HSE06+SOC single point with band energies, 2 runs (15 atoms, 75 k-points, light settings): 2.1 min (bands at 12 k-points) and 2.2 min (bands at 18 k-points) on 16 vCPUs (AMD EPYC).", "BoltzTraP2, band interpolation and Boltzmann transport, 3 runs (15 atoms, 28 bands): from 77 s to 96 s (both of those: 201 irreducible k-points) on 4 vCPUs (AMD EPYC), summing to 4.4 min.", "BoltzTraP2, band interpolation and search for valleys (15 atoms, 28 bands, 57 irreducible k-points): 2 s on 4 vCPUs (AMD EPYC).", "Together these used 1.8 vCPU-hours."]}}